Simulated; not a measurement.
{"material": "amorphous TiO₂", "defect": "interstitial H", "method": "These results are calculated by density functional theory, in the hybrid HSE06 unless a key names another functional. The film is modelled by 6 periodic cells, with no surface, which were chosen from 8 for a low energy and a wide gap. First the learned potential PET-MAD-S 1.6 quenched them from the melt at about 50 K/ps, with springs to keep hot anions from pairing. r²SCAN then aged each by keeping whichever of over 100 local disturbances lowered it, and r²SCAN+rVV10 relaxed it to zero stress. Plain r²SCAN then relaxed its atoms once more. Each site is a random hollow of a cell. The film only relaxes about the defect, and isn't melted or annealed with it, so an impurity that was there during growth may be bonded otherwise. The search can move the defect by a bond or more, and to another place at each charge. Our plane-wave PAW DFT code relaxed each charge at fixed volume and spin, first in r²SCAN (500 eV) from distorted starts and from the neighbouring charges' structures, and then in HSE06 (450 eV) from the best of those, at Γ. Spin–orbit coupling and zero-point motion are left out. Charged cells have Kumagai and Oba's correction, and vertical levels that of Gake et al., both in our own code, with the film's dielectric constants from perturbation theory in r²SCAN, at Γ in one to three of its cells.", "known_error": "In our tests, mostly on vacancies, H and main-group guests in oxides and nitrides, a site's thermodynamic level in HSE06 moved by 0.05 eV in VASP at the same structures (root mean square), by 0.2 in a cell four times as large, and by 0.2 with 60% more starts, which moved a mean of six sites by 0.1. Most hardly moved, and a few by 1 eV or more. Those starts moved HSE06's vertical levels by 0.4 eV, and formation energies in both HSE06 and r²SCAN by 0.2, apart from two sites in Si₃N₄. Where we compared them, HSE06's gaps of such cells lay from about 1.5 eV under measured ones (SiO₂ and AlN) to about 1 over (Nb₂O₅), so whether a level near an edge is in a real film's gap isn't settled.", "check_against_measurements": "In HSE06, eleven vertical levels in amorphous oxides were 0.9 eV from measured absorption, photoemission and detrapping energies (root mean square), which misses our bar of 0.6, though an absorption also has the attraction that these leave out. The error in a change was 1.2 eV, against 2.1 for predicting none. HSE06's thermodynamic levels in two silicate glasses failed against redox potentials in melts: under 80% of pairs were in order, and changes were worse than predicting none. A melt compensates each charge and these cells don't, and the errors follow the defect's charge, by about 1 eV for each unit.", "definitions": "A level is the Fermi level at which two relaxed charges are equal in energy, whatever barrier lies between them. A vertical level keeps the atoms of its first charge, and has no attraction between electron and hole. Each method's edges are its own highest filled and lowest empty levels of the same cell with nothing added. They can be tail states, and they and the film's own traps can lie on the miscoordinated atoms that a fast quench leaves. U is the level at which a charge gains an electron less that at which it loses one. It is given only at sites where every carrier is on or beside the defect, so its mean needn't be the difference of the mean levels. A carrier counts as spread if under about half of it lies in a sphere of 15 atoms' volume. So small a cell can't hold a shallow, hydrogen-like state. A state with no unpaired electron is spin-restricted. Each method has its own state of each charge, which is the lowest that it found, except that one with a spread carrier has to be 0.7 eV lower to count, and one with a carrier trapped elsewhere 0.5 eV. Charges that weren't tried can be lower, as the film itself can trap further carriers. A bond is any contact within 0.45 Å of the covalent radii's sum that no third atom bridges at over 80°. Formation energies have the Fermi level at the method's own valence edge, and exchange atoms with H₂ molecules. They leave out what the glass itself gained, where undoing the defect shows a gain. An atom's spin or share is that in its Voronoi cell.", "charges_tried": ["+1", "0", "−1"], "site": "3 of 12", "place_angstrom": [3.74, 0.15, 3.16], "the_host_cells_atoms_by_number_of_bonds_in_r2scan": {"O": {"2": 15, "3": 51, "4": 6}, "Ti": {"5": 11, "6": 23, "7": 2}}, "structure_before_relaxing_made_from_the_r2scan_host": {"lattice_angstrom": [[10.487, 0.106, 0.014], [0.114, 10.981, 0.241], [0.017, 0.239, 10.713]], "positions_angstrom": {"O1": [6.76, 10.45, 10.22], "O2": [5.53, 4.83, 2.28], "O3": [4.77, 5.55, 10.15], "O4": [4.25, 8.07, 8.54], "O5": [6.57, 1.28, 1.33], "O6": [2.35, 3.66, 6.35], "O7": [2.44, 10.53, 4.53], "O8": [7.01, 5.62, 9.1], "O9": [0.89, 9.74, 0.11], "O10": [2.96, 9.18, 2.09], "O11": [5.14, 6.14, 7.32], "O12": [2.54, 11.28, 7.85], "O13": [1.26, 11.02, 2.43], "O14": [10.51, 5.24, 1.99], "O15": [5.25, 8.4, 5.93], "O16": [8.03, 5.24, 6.68], "O17": [10.33, 3.77, 10.89], "O18": [1.51, 1.32, -0.18], "O19": [10.34, 4.93, 7.31], "O20": [3.52, 6.74, 1.22], "O21": [10.3, 7.32, 6.8], "O22": [0.78, 2.41, 7.95], "O23": [7.03, 9.34, 4.1], "O24": [3.74, 6.77, 4.85], "O25": [6.07, 3.58, 7.82], "O26": [4.7, 3.18, 0.64], "O27": [0.74, 2.7, 3.22], "O28": [9.84, 6.08, 9.46], "O29": [2.83, 9.12, 6.83], "O30": [0.33, 7.08, 0.6], "O31": [8.21, 10.33, 1.95], "O32": [8.21, 3.77, 2.57], "O33": [4.35, 1.87, 6.59], "O34": [9.52, 1.55, 1.7], "O35": [2.28, 6.34, 6.64], "O36": [9.49, 0.78, 10.05], "O37": [1.32, 7.17, 3.48], "O38": [3.7, 0.89, 0.93], "O39": [1.83, 5.41, 9.43], "O40": [3.73, 10.24, 10.18], "O41": [3.15, 4.97, 3.31], "O42": [10.23, 10.97, 6.58], "O43": [1.46, 1.49, 5.5], "O44": [0.58, 9.13, 5.17], "O45": [6.75, 1.93, 5.93], "O46": [3.51, 2.12, 3.72], "O47": [2.32, 4.02, 0.86], "O48": [6.95, 8.31, 8.52], "O49": [8.75, 9.08, 10.48], "O50": [0.47, 4.95, 4.96], "O51": [6.54, 6.06, 4.81], "O52": [5.69, 9.83, 1.75], "O53": [7.14, 3.56, 0.11], "O54": [5.52, 7.39, 3.0], "O55": [8.14, 7.61, 2.1], "O56": [1.34, 7.93, 8.83], "O57": [5.59, 1.83, 9.49], "O58": [9.43, 2.62, 5.8], "O59": [5.1, 4.12, 5.14], "O60": [5.49, 11.17, 4.68], "O61": [5.88, 7.73, 0.26], "O62": [5.42, 10.62, 7.65], "O63": [3.34, 3.02, 9.01], "O64": [6.24, 2.22, 3.41], "O65": [7.73, 0.83, 7.91], "O66": [9.6, 9.26, 8.29], "O67": [8.37, 7.79, 5.57], "O68": [8.86, 3.25, 8.81], "O69": [8.22, 0.63, 4.18], "O70": [10.38, 9.05, 2.5], "O71": [9.11, 6.4, 3.88], "O72": [7.87, 10.01, 6.6], "Ti73": [10.1, 7.09, 2.41], "Ti74": [6.88, 0.27, 3.06], "Ti75": [0.61, 5.41, 10.81], "Ti76": [2.98, 2.71, 10.76], "Ti77": [8.49, 1.1, 5.98], "Ti78": [5.48, 0.38, 0.22], "Ti79": [4.95, 5.67, 3.89], "Ti80": [7.42, 7.51, 3.91], "Ti81": [9.43, 6.11, 5.74], "Ti82": [3.8, 7.49, 6.71], "Ti83": [4.58, 8.16, 1.65], "Ti84": [1.9, 1.37, 3.67], "Ti85": [1.07, 6.27, 8.04], "Ti86": [3.83, 9.94, 8.34], "Ti87": [7.85, 9.9, 8.75], "Ti88": [0.51, 3.39, 6.18], "Ti89": [2.47, 10.56, 0.81], "Ti90": [1.44, 9.22, 3.44], "Ti91": [6.04, 1.59, 7.64], "Ti92": [1.59, 10.61, 6.23], "Ti93": [5.01, 2.14, 4.78], "Ti94": [0.11, 8.61, 9.93], "Ti95": [6.15, 4.94, 6.49], "Ti96": [5.8, 7.1, 9.22], "Ti97": [2.7, 2.28, 7.46], "Ti98": [3.92, 4.97, 1.14], "Ti99": [9.79, -0.08, 1.13], "Ti100": [6.17, 9.84, 5.77], "Ti101": [9.58, 9.05, 6.4], "Ti102": [9.91, 3.35, 2.09], "Ti103": [5.78, 3.96, 9.72], "Ti104": [6.61, 3.27, 1.87], "Ti105": [2.11, 5.84, 4.5], "Ti106": [8.69, 4.97, 8.52], "Ti107": [7.34, 8.94, 0.95], "Ti108": [10.29, 2.3, 9.58], "H109": [3.74, 0.15, 3.16]}}, "gap_in_hse06_ev": 4.27, "gap_in_r2scan_ev": 3.01, "levels": [{"charges": "+1/0", "above_valence_edge_in_hse06_ev": 3.6, "below_conduction_edge_in_hse06_ev": 0.67, "above_valence_edge_in_r2scan_ev": 2.96, "notes_on_hse06": ["Here a carrier lies mainly on the film's atoms beyond the defect's first neighbours at charge 0, in a trap that the film has anyway or that the defect made."]}, {"charges": "0/−1", "above_valence_edge_in_hse06_ev": 4.19, "below_conduction_edge_in_hse06_ev": 0.07, "above_valence_edge_in_r2scan_ev": 3.1, "notes_on_hse06": ["Here a carrier lies mainly on the film's atoms beyond the defect's first neighbours at charge 0, in a trap that the film has anyway or that the defect made."]}], "vertical_levels": [{"from_charge": "−1", "to_charge": "0", "above_valence_edge_in_hse06_ev": 0.32, "below_conduction_edge_in_hse06_ev": 3.95}], "states_in_hse06": [{"charge": "+1", "unpaired_electrons": 0, "carriers": "on or beside the defect", "lowest_of_the_charges_tried_at_fermi_levels": "below 3.60 eV", "formation_energy_in_hse06_ev": -3.68, "formation_energy_in_r2scan_ev": -2.83, "correction_included_in_hse06_ev": 0.05, "bonds_of_the_added_H": "O at 0.99 Å", "unpaired_electrons_tried_in_either_method": [0], "starts": {"HSE06": 1, "r²SCAN": 20}, "largest_force_ev_per_angstrom": 0.032, "relaxed_positions_of_atoms_that_moved_over_0.15_angstrom": {"O20": [3.58, 6.65, 1.44], "O41": [3.07, 4.78, 3.53], "Ti98": [3.99, 4.96, 0.98], "Ti105": [2.02, 5.88, 4.67], "H109": [3.07, 3.8, 3.62]}}, {"charge": "0", "unpaired_electrons": 1, "carriers": "some trapped elsewhere in the film", "lowest_of_the_charges_tried_at_fermi_levels": "above 3.60 eV and below 4.19 eV", "formation_energy_in_hse06_ev": -0.08, "formation_energy_in_r2scan_ev": 0.14, "bonds_of_the_added_H": "O at 0.99 Å", "atoms_with_most_spin": [{"atom": "Ti90", "spin": 0.86, "from_the_added_atom_angstrom": 5.6, "bonds": "O at 1.91, O at 1.99, O at 2.06, O at 2.13, O at 2.14, O at 2.17 Å"}], "other_minima": [{"uncorrected_energy_over_this_in_hse06_ev": 0.88, "unpaired_electrons": 1}], "unpaired_electrons_tried_in_either_method": [1], "starts": {"HSE06": 2, "r²SCAN": 26}, "largest_force_ev_per_angstrom": 0.038, "relaxed_positions_of_atoms_that_moved_over_0.15_angstrom": {"O20": [3.58, 6.66, 1.46], "O21": [10.17, 7.28, 6.92], "O37": [1.25, 7.06, 3.61], "O41": [3.08, 4.78, 3.52], "O44": [0.61, 9.07, 5.34], "Ti98": [3.99, 4.97, 1.0], "Ti105": [2.0, 5.84, 4.69], "H109": [3.09, 3.8, 3.62]}}, {"charge": "−1", "unpaired_electrons": 0, "lowest_of_the_charges_tried_at_fermi_levels": "above 4.19 eV", "formation_energy_in_hse06_ev": 4.12, "formation_energy_in_r2scan_ev": 3.24, "correction_included_in_hse06_ev": 0.01, "bonds_of_the_added_H": "Ti at 1.79, Ti at 1.94 Å", "other_minima": [{"uncorrected_energy_over_this_in_hse06_ev": -0.46, "unpaired_electrons": 2, "carriers": "some away from the defect"}], "unpaired_electrons_tried_in_either_method": [0, 2], "starts": {"HSE06": 4, "r²SCAN": 23}, "largest_force_ev_per_angstrom": 0.042, "relaxed_positions_of_atoms_that_moved_over_0.15_angstrom": {"O6": [2.15, 3.65, 6.47], "O18": [1.5, 1.17, -0.12], "O22": [0.74, 2.18, 8.15], "O27": [0.51, 2.79, 3.71], "O34": [9.65, 1.55, 1.82], "O41": [3.14, 4.97, 3.48], "O47": [2.38, 4.18, 0.82], "O58": [9.39, 2.6, 6.0], "O63": [3.19, 2.83, 9.16], "Ti76": [2.89, 2.66, 10.98], "Ti85": [1.03, 6.12, 7.98], "Ti88": [0.53, 3.29, 5.68], "Ti97": [2.52, 2.25, 7.57], "Ti98": [4.0, 5.01, 1.01], "H109": [1.96, 2.21, 1.97]}}]}